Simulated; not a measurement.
{"formula": "K3H2Br", "space_group": "P-3m1", "property": "Bader charges", "method": {"name": "r²SCAN+rVV10, with Bader's analysis of the density", "program": "our DFT code", "known_error": "In our tests on over 100 crystals, our DFT code's and VASP's mean charges of an element differed by 0.01 e in the median, and by about 0.3 e at most, in perchlorates, where our DFT code's match a calculation with all the electrons."}, "notes": ["A Bader charge is not an oxidation state: in a salt it's usually smaller, and in an alloy it also counts how the atoms share the space.", "Our own script averages the atoms' charges, and gives any maximum of the density on a bond between two like atoms of a non-metal or metalloid to those atoms.", "The remaining notes are on the crystal's structure and ground state.", "The gap in r²SCAN+rVV10 is typically 20 to 30% too narrow, by our tests."], "structure": {"cell": {"a": 4.216, "c": 10.39}, "sites": [["K", "1a", 0, 0, 0], ["K", "2d", "1/3", "2/3", 0.3006], ["H", "2d", "1/3", "2/3", 0.8499], ["Br", "1b", 0, 0, 0.5]], "relaxed_in": "r²SCAN+rVV10", "starting_structure": "a calculated one from the Open Quantum Materials Database"}, "values": {"mean_charges_e": {"K": 0.8, "H": -0.79, "Br": -0.83}, "mean_basin_volumes_Å3": {"K": 23.6, "H": 23.0, "Br": 43.0}}, "ground_state": {"method": "r²SCAN+rVV10", "program": "our DFT code", "energy_above_hull_meV_per_atom": 26, "magnetic_order": "none"}, "run_times": {"this_property": ["Our DFT code, r²SCAN+rVV10 single point with Bader charges (6 atoms, 243 k-points): 9 s on 4 vCPUs (Intel Xeon)."]}}